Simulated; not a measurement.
{"series": "Ions by the loss of X from Y(OH)X2, in the gas", "what_changes": "the ligand X", "about": "These values are gathered from the members' own records, and the series may have further members that aren't given here. A pair of members is compared in the methods that have both. The methods disagree on it if two put it in opposite orders, each by more than any stated margin, and it's otherwise too close to tell if one is within that margin. Signs are counted likewise. A percentage is null where the mean size is within the margin. Agreement between methods doesn't show that they're right.", "quantities": [{"quantity": "the threshold at 0 K of dissociative attachment, with the electron on what is lost, in eV", "methods_and_checks": ["A threshold is the least energy that an electron has to bring for the parts at rest, with no barrier or resonance calculated, and a negative one means that the step gives out energy. Single points in PySCF, in a triple-zeta basis with diffuse functions (quadruple zeta for CCSD(T)), on ωB97X-D3(BJ) structures, with a shared spin–orbit shift and, unless the value is vertical, zero-point energy. A member may never have been made. Each ion has the lowest form that any start reached. Other isomers weren't searched for, and may lie lower. Thresholds of attachment aren't checked against measurements."], "members": [{"member": "e⁻ + YH2(OH) → YH(OH) + H⁻ (X = H)", "ωB97M-V": 2.33, "PBE0-D3(BJ)": 2.26, "r²SCAN-D4": 2.2, "B2GP-PLYP-D3(BJ)": 2.4, "CCSD(T)": 2.31}, {"member": "e⁻ + YMe2(OH) → YMe(OH) + CH3⁻ (X = Me)", "ωB97M-V": 2.8, "PBE0-D3(BJ)": 2.71, "r²SCAN-D4": 2.64, "B2GP-PLYP-D3(BJ)": 2.72, "CCSD(T)": 2.72}, {"member": "e⁻ + YEt2(OH) → YEt(OH) + C2H5⁻ (X = Et)", "note": "YEt2(OH) has 2 further Y–C contacts at a bonding distance (2.73 Å) and 2 further Y–H contacts at a bonding distance (2.36 Å).", "ωB97M-V": 3.01, "PBE0-D3(BJ)": 2.95, "r²SCAN-D4": 2.93, "B2GP-PLYP-D3(BJ)": 2.96, "CCSD(T)": 2.95}, {"member": "e⁻ + YI2(OH) → YI(OH) + I⁻ (X = I)", "ωB97M-V": 0.96, "PBE0-D3(BJ)": 0.91, "r²SCAN-D4": 0.92, "B2GP-PLYP-D3(BJ)": 1.0, "CCSD(T)": 0.94}, {"member": "e⁻ + Y(NMe2)2(OH) → Y(NMe2)(OH) + NMe2⁻ (X = NMe2, dimethylamido)", "ωB97M-V": 3.07, "PBE0-D3(BJ)": 2.95, "r²SCAN-D4": 2.85, "B2GP-PLYP-D3(BJ)": 3.06, "CCSD(T)": 3.06}, {"member": "e⁻ + Y(NEtMe)2(OH) → Y(NEtMe)(OH) + NEtMe⁻ (X = NEtMe, ethylmethylamido)", "ωB97M-V": 2.97, "PBE0-D3(BJ)": 2.83, "r²SCAN-D4": 2.73, "B2GP-PLYP-D3(BJ)": 2.97}, {"member": "e⁻ + Y(OH)(OEt)2 → Y(OH)(OEt) + OEt⁻ (X = OEt, ethoxo)", "ωB97M-V": 3.2, "PBE0-D3(BJ)": 3.01, "r²SCAN-D4": 2.99, "B2GP-PLYP-D3(BJ)": 3.13, "CCSD(T)": 3.18}, {"member": "e⁻ + Y(OH)(OiPr)2 → Y(OH)(OiPr) + OiPr⁻ (X = OiPr, isopropoxo)", "ωB97M-V": 3.14, "PBE0-D3(BJ)": 2.96, "r²SCAN-D4": 2.92, "B2GP-PLYP-D3(BJ)": 3.07}], "agreement": {"margin": 0.05, "all methods": {"on_each_member's_sign": {"agree": 8, "disagree": 0}, "on_each_pair's_order": {"agree": 23, "disagree": 1, "too_close_to_tell": 4}}, "PBE0-D3(BJ) against ωB97M-V": {"on_each_member's_sign": {"agree": 8, "disagree": 0}, "on_each_pair's_order": {"agree": 23, "disagree": 0, "too_close_to_tell": 5}, "mean_difference": -0.113, "mean_absolute_difference_as_percent_of_the_mean_size": 4.2, "mean_absolute_difference_in_changes_between_members_as_percent_of_their_mean_size": 8.8}, "r²SCAN-D4 against ωB97M-V": {"on_each_member's_sign": {"agree": 8, "disagree": 0}, "on_each_pair's_order": {"agree": 25, "disagree": 1, "too_close_to_tell": 2}, "mean_difference": -0.162, "mean_absolute_difference_as_percent_of_the_mean_size": 6.1, "mean_absolute_difference_in_changes_between_members_as_percent_of_their_mean_size": 11.8}, "B2GP-PLYP-D3(BJ) against ωB97M-V": {"on_each_member's_sign": {"agree": 8, "disagree": 0}, "on_each_pair's_order": {"agree": 26, "disagree": 0, "too_close_to_tell": 2}, "mean_difference": -0.0212, "mean_absolute_difference_as_percent_of_the_mean_size": 1.8, "mean_absolute_difference_in_changes_between_members_as_percent_of_their_mean_size": 9.0}, "CCSD(T) against ωB97M-V": {"on_each_member's_sign": {"agree": 6, "disagree": 0}, "on_each_pair's_order": {"agree": 15, "disagree": 0}, "mean_difference": -0.035, "mean_absolute_difference_as_percent_of_the_mean_size": 1.4, "mean_absolute_difference_in_changes_between_members_as_percent_of_their_mean_size": 3.4}}}, {"quantity": "the threshold at 0 K of dissociative ionisation, in eV", "methods_and_checks": ["A threshold is the least energy that an electron has to bring for the parts at rest, with no barrier or resonance calculated, and a negative one means that the step gives out energy. Single points in PySCF, in a triple-zeta basis with diffuse functions (quadruple zeta for CCSD(T)), on ωB97X-D3(BJ) structures, with a shared spin–orbit shift and, unless the value is vertical, zero-point energy. A member may never have been made. Each ion has the lowest form that any start reached. Other isomers weren't searched for, and may lie lower. The check that follows covers only the members that are marked as within it. On 16 measured thresholds of dissociative ionisation (of halomethanes, three hydrides and three carbonyls), ωB97M-V is off by a mean of 0.25 eV (2.1%), which passes the limit of 3% that was set beforehand, as do its trends."], "members": [{"member": "e⁻ + YH2(OH) → YH(OH)⁺ + H + 2 e⁻ (X = H)", "ωB97M-V": 8.9, "PBE0-D3(BJ)": 8.72, "r²SCAN-D4": 8.74, "B2GP-PLYP-D3(BJ)": 8.8, "CCSD(T)": 8.93}, {"member": "e⁻ + YMe2(OH) → YMe(OH)⁺ + CH3 + 2 e⁻ (X = Me)", "ωB97M-V": 8.48, "PBE0-D3(BJ)": 8.32, "r²SCAN-D4": 8.16, "B2GP-PLYP-D3(BJ)": 8.39, "CCSD(T)": 8.51}, {"member": "e⁻ + YEt2(OH) → YEt(OH)⁺ (rearranged) + C2H5 + 2 e⁻ (X = Et)", "note": "YEt2(OH) has 2 further Y–C contacts at a bonding distance (2.73 Å) and 2 further Y–H contacts at a bonding distance (2.36 Å). YEt(OH)⁺ has 1 new Y–C contact at a bonding distance (2.63 Å) and 1 new Y–H contact at a bonding distance (2.24 Å). So this value isn't comparable with an intact ion's.", "ωB97M-V": 8.02, "PBE0-D3(BJ)": 7.88, "r²SCAN-D4": 7.76, "B2GP-PLYP-D3(BJ)": 8.0, "CCSD(T)": 8.1}, {"member": "e⁻ + YI2(OH) → YI(OH)⁺ + I + 2 e⁻ (X = I)", "ωB97M-V": 9.93, "PBE0-D3(BJ)": 9.94, "r²SCAN-D4": 9.94, "B2GP-PLYP-D3(BJ)": 10.0, "CCSD(T)": 10.0}, {"member": "e⁻ + Y(NMe2)2(OH) → Y(NMe2)(OH)⁺ + NMe2 + 2 e⁻ (X = NMe2, dimethylamido)", "ωB97M-V": 8.82, "PBE0-D3(BJ)": 8.69, "r²SCAN-D4": 8.54, "B2GP-PLYP-D3(BJ)": 8.89, "CCSD(T)": 8.97}, {"member": "e⁻ + Y(NEtMe)2(OH) → Y(NEtMe)(OH)⁺ (rearranged) + NEtMe + 2 e⁻ (X = NEtMe, ethylmethylamido)", "note": "Y(NEtMe)(OH)⁺ has 1 new Y–C contact at a bonding distance (2.75 Å). So this value isn't comparable with an intact ion's.", "ωB97M-V": 8.65, "PBE0-D3(BJ)": 8.5, "r²SCAN-D4": 8.39, "B2GP-PLYP-D3(BJ)": 8.71}, {"member": "e⁻ + Y(OH)(OEt)2 → Y(OH)(OEt)⁺ + OEt + 2 e⁻ (X = OEt, ethoxo)", "note": "OEt keeps 1 imaginary mode, of up to 64i cm⁻¹, which pushing the atoms that way didn't remove.", "ωB97M-V": 10.19, "PBE0-D3(BJ)": 9.98, "r²SCAN-D4": 9.94, "B2GP-PLYP-D3(BJ)": 10.26, "CCSD(T)": 10.39}, {"member": "e⁻ + Y(OH)(OiPr)2 → Y(OH)(OiPr)⁺ + OiPr + 2 e⁻ (X = OiPr, isopropoxo)", "ωB97M-V": 10.28, "PBE0-D3(BJ)": 10.07, "r²SCAN-D4": 10.02, "B2GP-PLYP-D3(BJ)": 10.34}], "agreement": {"margin": 0.05, "all methods": {"on_each_member's_sign": {"agree": 8, "disagree": 0}, "on_each_pair's_order": {"agree": 26, "disagree": 1, "too_close_to_tell": 1}}, "PBE0-D3(BJ) against ωB97M-V": {"on_each_member's_sign": {"agree": 8, "disagree": 0}, "on_each_pair's_order": {"agree": 26, "disagree": 0, "too_close_to_tell": 2}, "mean_difference": -0.146, "mean_absolute_difference_as_percent_of_the_mean_size": 1.6, "mean_absolute_difference_in_changes_between_members_as_percent_of_their_mean_size": 7.3}, "r²SCAN-D4 against ωB97M-V": {"on_each_member's_sign": {"agree": 8, "disagree": 0}, "on_each_pair's_order": {"agree": 27, "disagree": 0, "too_close_to_tell": 1}, "mean_difference": -0.223, "mean_absolute_difference_as_percent_of_the_mean_size": 2.5, "mean_absolute_difference_in_changes_between_members_as_percent_of_their_mean_size": 10.4}, "B2GP-PLYP-D3(BJ) against ωB97M-V": {"on_each_member's_sign": {"agree": 8, "disagree": 0}, "on_each_pair's_order": {"agree": 27, "disagree": 1}, "mean_difference": 0.015, "mean_absolute_difference_as_percent_of_the_mean_size": 0.7, "mean_absolute_difference_in_changes_between_members_as_percent_of_their_mean_size": 8.0}, "CCSD(T) against ωB97M-V": {"on_each_member's_sign": {"agree": 6, "disagree": 0}, "on_each_pair's_order": {"agree": 14, "disagree": 0, "too_close_to_tell": 1}, "mean_difference": 0.0933, "mean_absolute_difference_as_percent_of_the_mean_size": 1.0, "mean_absolute_difference_in_changes_between_members_as_percent_of_their_mean_size": 8.0}}}, {"quantity": "the threshold at 0 K of dissociative attachment, with the electron on what remains, in eV", "methods_and_checks": ["A threshold is the least energy that an electron has to bring for the parts at rest, with no barrier or resonance calculated, and a negative one means that the step gives out energy. Single points in PySCF, in a triple-zeta basis with diffuse functions (quadruple zeta for CCSD(T)), on ωB97X-D3(BJ) structures, with a shared spin–orbit shift and, unless the value is vertical, zero-point energy. A member may never have been made. Each ion has the lowest form that any start reached. Other isomers weren't searched for, and may lie lower. Thresholds of attachment aren't checked against measurements."], "members": [{"member": "e⁻ + YH2(OH) → YH(OH)⁻ + H (X = H)", "ωB97M-V": 2.32, "PBE0-D3(BJ)": 2.13, "r²SCAN-D4": 2.25, "B2GP-PLYP-D3(BJ)": 2.14, "CCSD(T)": 2.05}, {"member": "e⁻ + YMe2(OH) → YMe(OH)⁻ + CH3 (X = Me)", "ωB97M-V": 2.03, "PBE0-D3(BJ)": 1.9, "r²SCAN-D4": 1.86, "B2GP-PLYP-D3(BJ)": 1.85, "CCSD(T)": 1.74}, {"member": "e⁻ + YEt2(OH) → YEt(OH)⁻ + C2H5 (X = Et)", "note": "YEt2(OH) has 2 further Y–C contacts at a bonding distance (2.73 Å) and 2 further Y–H contacts at a bonding distance (2.36 Å).", "ωB97M-V": 1.92, "PBE0-D3(BJ)": 1.81, "r²SCAN-D4": 1.83, "B2GP-PLYP-D3(BJ)": 1.79, "CCSD(T)": 1.68}, {"member": "e⁻ + YI2(OH) → YI(OH)⁻ + I (X = I)", "ωB97M-V": 2.67, "PBE0-D3(BJ)": 2.81, "r²SCAN-D4": 2.98, "B2GP-PLYP-D3(BJ)": 2.74, "CCSD(T)": 2.52}, {"member": "e⁻ + Y(NMe2)2(OH) → Y(NMe2)(OH)⁻ + NMe2 (X = NMe2, dimethylamido)", "ωB97M-V": 2.77, "PBE0-D3(BJ)": 2.68, "r²SCAN-D4": 2.66, "B2GP-PLYP-D3(BJ)": 2.78, "CCSD(T)": 2.64}, {"member": "e⁻ + Y(NEtMe)2(OH) → Y(NEtMe)(OH)⁻ + NEtMe (X = NEtMe, ethylmethylamido)", "ωB97M-V": 2.8, "PBE0-D3(BJ)": 2.7, "r²SCAN-D4": 2.69, "B2GP-PLYP-D3(BJ)": 2.84}, {"member": "e⁻ + Y(OH)(OEt)2 → Y(OH)(OEt)⁻ + OEt (X = OEt, ethoxo)", "note": "OEt keeps 1 imaginary mode, of up to 64i cm⁻¹, which pushing the atoms that way didn't remove.", "ωB97M-V": 3.97, "PBE0-D3(BJ)": 3.8, "r²SCAN-D4": 3.88, "B2GP-PLYP-D3(BJ)": 3.99, "CCSD(T)": 3.9}, {"member": "e⁻ + Y(OH)(OiPr)2 → Y(OH)(OiPr)⁻ + OiPr (X = OiPr, isopropoxo)", "ωB97M-V": 4.08, "PBE0-D3(BJ)": 3.91, "r²SCAN-D4": 3.99, "B2GP-PLYP-D3(BJ)": 4.1}], "agreement": {"margin": 0.05, "all methods": {"on_each_member's_sign": {"agree": 8, "disagree": 0}, "on_each_pair's_order": {"agree": 24, "disagree": 2, "too_close_to_tell": 2}}, "PBE0-D3(BJ) against ωB97M-V": {"on_each_member's_sign": {"agree": 8, "disagree": 0}, "on_each_pair's_order": {"agree": 25, "disagree": 2, "too_close_to_tell": 1}, "mean_difference": -0.102, "mean_absolute_difference_as_percent_of_the_mean_size": 4.9, "mean_absolute_difference_in_changes_between_members_as_percent_of_their_mean_size": 11.2}, "r²SCAN-D4 against ωB97M-V": {"on_each_member's_sign": {"agree": 8, "disagree": 0}, "on_each_pair's_order": {"agree": 24, "disagree": 2, "too_close_to_tell": 2}, "mean_difference": -0.0525, "mean_absolute_difference_as_percent_of_the_mean_size": 4.6, "mean_absolute_difference_in_changes_between_members_as_percent_of_their_mean_size": 13.7}, "B2GP-PLYP-D3(BJ) against ωB97M-V": {"on_each_member's_sign": {"agree": 8, "disagree": 0}, "on_each_pair's_order": {"agree": 26, "disagree": 0, "too_close_to_tell": 2}, "mean_difference": -0.0412, "mean_absolute_difference_as_percent_of_the_mean_size": 2.9, "mean_absolute_difference_in_changes_between_members_as_percent_of_their_mean_size": 12.6}, "CCSD(T) against ωB97M-V": {"on_each_member's_sign": {"agree": 6, "disagree": 0}, "on_each_pair's_order": {"agree": 15, "disagree": 0}, "mean_difference": -0.192, "mean_absolute_difference_as_percent_of_the_mean_size": 7.3, "mean_absolute_difference_in_changes_between_members_as_percent_of_their_mean_size": 12.6}}}]}